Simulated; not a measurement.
{"formula": "Ti4N3S", "space_group": "P6_3/mmc", "property": "electric field gradients and quadrupole couplings", "method": {"name": "r²SCAN", "program": "dft", "known_error": "In our tests on 74 crystals, 83 quadrupole couplings of various elements lay typically 10% from the measured ones, and within 25% four times in five, though small ones can be far off."}, "notes": ["The gradients are for atoms at rest. Vzz is the tensor's principal value of largest size. A coupling is the size of eQVzz/h, for the isotope's tabulated quadrupole moment Q (Stone, IAEA, INDC(NDS)-0833, 2021). A site's number counts its element's sites in the structure's order."], "caution": "Some of these results are doubtful; see the notes after them.", "values": {"sites": {"Ti1": {"Vzz_1e21_V_per_m2": 0.68, "asymmetry": 0.0, "isotope": "49Ti", "quadrupole_coupling_size_MHz": 4.09, "highest_NQR_line_MHz": 0.875}, "Ti2": {"Vzz_1e21_V_per_m2": 0.69, "asymmetry": 0.0, "isotope": "49Ti", "quadrupole_coupling_size_MHz": 4.09, "highest_NQR_line_MHz": 0.877}, "N1": {"Vzz_1e21_V_per_m2": -0.58, "asymmetry": 0.0, "Vzz_axis": "along c", "isotope": "14N", "quadrupole_coupling_size_MHz": 0.288, "highest_NQR_line_MHz": 0.216}, "N2": {"Vzz_1e21_V_per_m2": 0.08, "asymmetry": 0.0, "Vzz_axis": "along c", "isotope": "14N", "quadrupole_coupling_size_MHz": 0.039, "highest_NQR_line_MHz": 0.029}, "S": {"Vzz_1e21_V_per_m2": 3.99, "asymmetry": 0.0, "isotope": "33S", "quadrupole_coupling_size_MHz": 6.69, "highest_NQR_line_MHz": 3.35}}}, "structure": {"cell": {"a": 3.076, "c": 20.908}, "sites": [["Ti", "4e", 0, 0, 0.1679], ["Ti", "4f", "1/3", "2/3", 0.0594], ["N", "2a", 0, 0, 0], ["N", "4f", "1/3", "2/3", 0.6143], ["S", "2c", "1/3", "2/3", 0.25]], "relaxed_in": "r²SCAN", "starting_structure": "a calculated one from the Open Quantum Materials Database"}, "ground_state": {"method": "r²SCAN", "program": "dft", "energy_above_hull_meV_per_atom": 51, "magnetic_order": "none"}, "notes_on_the_results": {"notes": ["By Löwdin's projections, N1's p orbital along the axis of Vzz holds 1.45 electrons, and the two across it 1.44 each on average; N2's p orbital along the axis of Vzz holds 1.43 electrons, and the two across it 1.42 each on average. These counts move charge from anions to cations, so they compare only between sites with like neighbours, and to about 0.03 electron. In our tests an imbalance of under 0.2 electron followed the gradient poorly.", "At Ti1, Ti2 and S, a coarser mesh of k-points may change the gradient by up to a quarter, or by 0.04 × 10²¹ V/m² where it is small."]}, "run_times": {"this_property": ["r²SCAN single point with electric field gradients (16 atoms, 1,323 k-points): 8 s on 16 vCPUs (AMD EPYC).", "r²SCAN single point with electric field gradients (16 atoms, 768 k-points): 17 s on 4 vCPUs (AMD EPYC).", "r²SCAN single point (16 atoms, 768 k-points): 23 s on 4 vCPUs (AMD EPYC).", "Together these used 4.8 vCPU-minutes."]}}